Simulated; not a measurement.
{"material": "amorphous SiO₂/largely crystalline HfO₂ with an oxide layer of 50% Sc and 50% Zr", "family": "dipole layers between amorphous silica and largely crystalline hafnia", "design": {"dopant": "Sc", "codopant": "Zr", "share": 50}, "added_cations_1e14_per_cm2": {"Sc": 3.63, "Zr": 3.63}, "method": "Learned potentials made this structure. NEP89 quenched the two films, and PET-MAD relaxed them, and then, with every mass set to 25 u, melted the middle of the stack at 5000 K, held it at 3200 K for 4.5 ps, cooled it to 1400 K in 9 ps and then to 100 K, and relaxed it. r²SCAN at 500 eV (PAW, Γ point, dipole correction) then relaxed it for up to 12 steps, towards 0.12 eV/Å. Atoms tagged 0 stayed where the potentials put them, and those tagged 2 moved as one body. The undoped stacks' and crystalline oxides' values were calculated beforehand in the DFT code, with the same PAW files. A threshold shift is the vacuum step of a blank, which is the same stack with a layer of HfO₂, less this stack's.", "check_against_measurements": "This method missed its check: for six elements, differences between mean shifts were 0.32 V off, where 0.25 was allowed and predicting no change gives 0.44. That supports a large change's direction, and not its size. The other quantities are unchecked. Measured with Sc alone, in other stacks: −0.05 V for a whole film of its oxide, with fixed charge taken out (Adachi et al., ECS Transactions 11(4), 157, 2007). No measured shift was compared for Zr.", "limits": "There is no silicon channel, gate metal or fixed charge, and the layer was put at the interface by hand. The potentials have no explicit long-range electrostatics. PET-MAD's energies favour large dipoles more than r²SCAN's do, so it probably exaggerates differences between layers. The slab's free faces can set its gap. The melt's height is fixed by an assumed volume for each oxide, which the added thickness mostly repeats.", "note": "This is one small glass. Its step scatters from glass to glass by 0.6 to 1.2 V, depending on the layer, so only the mean of many is a prediction. A state's shares are as the DFT code divides it among the atoms, and another division would give other shares.", "zero_of_the_shifts": "The blank only adds HfO₂ to HfO₂, which should shift nothing, yet its vacuum step lies 0.26 ± 0.05 V from that of the stack with no layer, for an unknown cause. So the zero of these shifts is unsure by about that much, and those from the blank were mostly more negative than the measured ones. This layer's mean shift is negative from the blank and positive from the stack with no layer, so the calculation doesn't show which way it moves a threshold.", "threshold_shift_of_all_cells_V": {"mean": -0.01, "standard_error": 0.059, "cells": 127, "mean_from_the_stack_with_no_layer": 0.251}, "left_out_of_the_mean_because": "the gap was under 0.2 eV", "r2SCAN": {"vacuum_step_hafnia_less_silica_eV": -3.897, "slab_gap_eV": 0.031, "highest_filled_state_shares": {"O": 0.96, "Si": 0.04, "Hf": 0.0, "Sc": 0.0, "Zr": 0.0}, "lowest_empty_state_shares": {"O": 0.31, "Si": 0.01, "Hf": 0.09, "Sc": 0.12, "Zr": 0.47}, "threshold_shift_V": 2.922, "largest_force_left_eV_per_angstrom": 0.098, "dopants": {"Sc": {"effective_coordination_number": 5.38, "oxygen_bond_angstrom": 2.112, "share_of_its_oxygens_on_Si": 0.37, "share_of_its_oxygens_on_Hf": 0.63}, "Zr": {"effective_coordination_number": 5.11, "oxygen_bond_angstrom": 2.098, "share_of_its_oxygens_on_Si": 0.5, "share_of_its_oxygens_on_Hf": 0.45}}, "Si_O_Si_bridges": 41, "oxygens_on_one_Si": 14, "O_O_bonds": 0}, "structure_from_the_learned_potentials": {"cell_angstrom": [10.5, 10.5, 29.0], "elements": "O O O O O O Si O Si Si Si O O O O O Si Si Si O O O O O O Si Si Si O O O Si O O O O Si O O O O Si O O O O Si Si O O Si Si O O Si O O O O O Si Si Si Si O O O Si O O O Si O O Hf O O Hf O Hf O O O Hf O Hf O O O O Hf O Hf Hf Hf Hf O O O O O O Hf O O O Hf O Hf O O O O Hf O O Hf Hf O O O Hf O O Hf O Hf O O O Hf Hf O O O Hf Hf O O O O Hf O O O Sc O O O O Sc Zr Zr O Sc O Zr O O Sc O Zr O O O O", "tags": "1011100110110100010100100110001000010111100100001000111100111110010101012111221222212211122121112112112221111211222212122112211221112212211122211111111111111111111111", "positions_angstrom": [[8.111, 2.51, 10.028], [5.072, 6.774, 6.475], [6.416, 3.377, 13.562], [9.35, 3.564, 12.189], [8.957, 8.281, 9.829], [7.881, 7.636, 6.138], [1.552, 8.604, 6.48], [6.668, 8.636, 10.999], [5.826, 4.022, 12.165], [4.148, 9.952, 6.313], [10.46, 1.091, 14.846], [4.623, 5.053, 12.673], [2.979, 3.093, 6.382], [3.794, 1.174, 12.906], [3.766, 5.393, 8.205], [9.77, 1.144, 8.569], [4.413, 2.364, 6.614], [7.162, 9.847, 11.998], [8.202, 1.289, 8.973], [5.033, 2.878, 11.34], [1.189, 4.68, 7.964], [5.832, 3.13, 6.306], [1.232, 1.452, 13.854], [2.469, 7.542, 7.345], [9.342, 5.638, 5.416], [0.978, 6.801, 11.518], [2.788, 0.924, 14.12], [9.357, 4.074, 5.863], [6.7, 7.83, 8.329], [0.802, 9.751, 7.344], [1.035, 6.557, 9.926], [0.252, 5.694, 8.825], [4.373, 0.968, 5.765], [9.897, 6.681, 7.824], [2.63, 5.498, 5.882], [9.251, 10.097, 18.208], [3.447, 0.871, 8.767], [0.65, 4.785, 16.23], [0.488, 10.002, 10.018], [7.114, 4.564, 11.288], [10.494, 5.814, 12.321], [7.42, 2.819, 6.585], [1.883, 1.278, 8.583], [2.482, 6.502, 12.046], [0.444, 3.66, 5.775], [4.423, 2.023, 8.202], [1.805, 4.212, 6.507], [0.62, 0.262, 8.583], [9.373, 2.299, 14.697], [3.784, 10.035, 7.905], [9.432, 7.019, 6.284], [6.34, 7.835, 6.752], [6.154, 0.598, 11.754], [9.583, 4.811, 9.775], [7.405, 8.715, 9.519], [2.061, 4.601, 13.95], [8.34, 2.939, 5.177], [7.462, 1.465, 7.519], [3.441, 6.708, 14.406], [3.85, 0.684, 10.339], [4.715, 1.314, 11.549], [10.164, 8.496, 15.202], [3.179, 5.607, 13.204], [3.541, 6.37, 6.93], [8.438, 3.956, 7.261], [7.51, 10.351, 9.341], [2.795, 9.296, 5.607], [8.598, 3.92, 10.757], [5.598, 9.187, 6.187], [8.793, 10.036, 11.749], [0.24, 7.899, 5.741], [9.886, 9.166, 10.853], [7.9, 3.081, 21.804], [3.187, 1.631, 15.566], [2.478, 6.509, 19.742], [0.563, 1.105, 16.362], [7.9, 10.082, 21.805], [4.062, 1.328, 22.302], [1.27, 10.11, 18.298], [1.396, 6.577, 23.397], [7.944, 1.33, 23.762], [10.428, 6.579, 22.003], [10.427, 3.078, 22.005], [7.864, 3.076, 19.693], [2.691, 4.827, 23.773], [1.397, 3.077, 23.397], [3.35, 4.991, 16.596], [3.907, 10.23, 18.116], [6.669, 1.467, 19.078], [7.944, 4.829, 23.76], [6.651, 3.076, 23.392], [3.864, 8.473, 20.13], [9.314, 4.828, 22.289], [2.717, 3.013, 19.686], [5.031, 4.871, 17.983], [7.746, 10.078, 19.564], [0.25, 1.327, 23.818], [1.318, 4.799, 19.802], [8.652, 8.168, 15.728], [5.504, 1.326, 23.823], [6.141, 7.791, 15.549], [5.108, 10.197, 15.746], [1.397, 10.076, 23.398], [0.25, 4.828, 23.819], [2.65, 6.58, 21.816], [6.912, 1.474, 16.121], [0.009, 4.797, 18.273], [9.066, 4.864, 20.097], [5.387, 1.118, 17.459], [10.426, 10.077, 22.006], [1.342, 8.271, 19.964], [3.817, 1.336, 20.219], [5.175, 10.077, 22.01], [6.65, 6.576, 23.391], [2.691, 1.33, 23.774], [5.503, 8.326, 23.822], [5.098, 8.329, 18.474], [9.314, 1.328, 22.29], [1.296, 1.421, 19.967], [2.649, 3.082, 21.814], [7.901, 6.581, 21.804], [7.728, 6.525, 19.609], [4.32, 2.869, 18.004], [2.692, 8.329, 23.771], [4.063, 8.327, 22.3], [9.044, 1.302, 20.125], [10.498, 8.362, 18.51], [5.504, 4.827, 23.822], [7.943, 8.328, 23.759], [1.439, 3.014, 18.01], [2.603, 10.192, 19.808], [10.494, 1.337, 18.441], [0.249, 8.326, 23.819], [5.175, 3.077, 22.01], [6.457, 4.501, 16.469], [6.651, 10.076, 23.392], [9.314, 8.327, 22.289], [0.669, 8.644, 16.487], [6.556, 9.764, 17.805], [9.057, 8.259, 20.035], [5.175, 6.576, 22.008], [4.062, 4.827, 22.301], [2.649, 10.083, 21.815], [3.853, 4.717, 20.072], [9.936, 10.032, 14.584], [2.285, 3.413, 16.176], [6.549, 8.337, 19.889], [9.262, 3.078, 18.164], [2.692, 9.838, 14.498], [4.028, 6.595, 18.465], [7.546, 6.413, 16.204], [7.471, 3.248, 15.161], [1.943, 6.545, 15.961], [3.258, 8.168, 16.539], [2.377, 10.049, 16.563], [0.336, 8.266, 11.814], [7.048, 9.676, 15.551], [6.986, 9.569, 13.59], [9.097, 6.461, 18.006], [4.326, 8.47, 14.884], [0.412, 7.183, 14.595], [10.238, 4.532, 13.693], [6.585, 4.616, 19.396], [8.591, 5.012, 14.878], [6.441, 6.713, 17.95], [1.22, 6.619, 18.021]]}, "structure_after_r2SCAN": {"cell_angstrom": [10.5, 10.5, 29.0], "elements": "O O O O O O Si O Si Si Si O O O O O Si Si Si O O O O O O Si Si Si O O O Si O O O O Si O O O O Si O O O O Si Si O O Si Si O O Si O O O O O Si Si Si Si O O O Si O O O Si O O Hf O O Hf O Hf O O O Hf O Hf O O O O Hf O Hf Hf Hf Hf O O O O O O Hf O O O Hf O Hf O O O O Hf O O Hf Hf O O O Hf O O Hf O Hf O O O Hf Hf O O O Hf Hf O O O O Hf O O O Sc O O O O Sc Zr Zr O Sc O Zr O O Sc O Zr O O O O", "tags": "1011100110110100010100100110001000010111100100001000111100111110010101012111221222212211122121112112112221111211222212122112211221112212211122211111111111111111111111", "positions_angstrom": [[8.191, 2.47, 10.07], [5.072, 6.774, 6.475], [6.615, 3.339, 13.352], [9.537, 3.491, 12.153], [8.988, 8.256, 9.808], [7.881, 7.636, 6.138], [1.552, 8.604, 6.48], [6.665, 8.51, 10.905], [6.076, 3.97, 11.921], [4.148, 9.952, 6.313], [10.84, 0.933, 14.63], [4.861, 5.002, 12.276], [2.979, 3.093, 6.382], [4.07, 1.458, 12.76], [3.766, 5.393, 8.205], [9.77, 1.144, 8.569], [4.413, 2.364, 6.614], [7.168, 9.63, 11.961], [8.202, 1.289, 8.973], [5.425, 2.792, 11.029], [1.189, 4.68, 7.964], [5.832, 3.13, 6.306], [1.59, 1.28, 13.623], [2.469, 7.542, 7.345], [9.342, 5.638, 5.416], [1.155, 6.82, 11.398], [3.159, 0.83, 13.88], [9.357, 4.074, 5.863], [6.7, 7.83, 8.329], [0.802, 9.751, 7.344], [1.071, 6.65, 9.82], [0.252, 5.694, 8.825], [4.373, 0.968, 5.765], [9.897, 6.681, 7.824], [2.63, 5.498, 5.882], [9.906, 9.892, 17.929], [3.447, 0.871, 8.767], [1.155, 4.605, 15.936], [0.48, 10.008, 10.036], [7.364, 4.63, 11.191], [10.788, 5.694, 12.149], [7.42, 2.819, 6.585], [1.883, 1.278, 8.583], [2.696, 6.578, 11.848], [0.444, 3.66, 5.775], [4.423, 2.023, 8.202], [1.805, 4.212, 6.507], [0.62, 0.262, 8.583], [9.773, 2.138, 14.492], [3.784, 10.035, 7.905], [9.432, 7.019, 6.284], [6.34, 7.835, 6.752], [6.259, 0.454, 11.798], [9.704, 4.775, 9.765], [7.442, 8.691, 9.468], [2.474, 4.625, 13.719], [8.34, 2.939, 5.177], [7.462, 1.465, 7.519], [3.958, 6.673, 14.068], [3.947, 0.644, 10.313], [4.94, 1.308, 11.391], [10.621, 8.327, 14.925], [3.51, 5.632, 12.873], [3.541, 6.37, 6.93], [8.438, 3.956, 7.261], [7.541, 10.339, 9.369], [2.795, 9.296, 5.607], [8.771, 3.872, 10.73], [5.598, 9.187, 6.187], [8.799, 9.859, 11.827], [0.24, 7.899, 5.741], [9.92, 9.104, 10.845], [8.681, 2.874, 21.474], [3.532, 1.432, 15.372], [3.18, 6.345, 19.403], [0.988, 0.907, 16.113], [8.681, 9.875, 21.475], [4.843, 1.12, 21.971], [1.939, 9.919, 18.003], [2.177, 6.369, 23.066], [8.725, 1.122, 23.432], [11.209, 6.371, 21.673], [11.208, 2.871, 21.675], [8.557, 2.873, 19.386], [3.472, 4.62, 23.443], [2.178, 2.869, 23.067], [3.892, 4.818, 16.294], [4.563, 10.014, 17.828], [7.367, 1.274, 18.856], [8.724, 4.621, 23.43], [7.432, 2.868, 23.061], [4.625, 8.242, 19.794], [10.095, 4.62, 21.959], [3.413, 2.814, 19.344], [5.648, 4.694, 17.729], [8.435, 9.901, 19.268], [1.031, 1.119, 23.487], [2.059, 4.608, 19.473], [9.094, 7.975, 15.4], [6.285, 1.118, 23.492], [6.543, 7.736, 15.767], [5.598, 10.135, 15.572], [2.178, 9.868, 23.067], [1.031, 4.621, 23.489], [3.431, 6.373, 21.485], [7.424, 1.338, 15.851], [0.669, 4.599, 17.98], [9.813, 4.668, 19.791], [5.992, 0.956, 17.272], [11.207, 9.869, 21.676], [2.078, 8.098, 19.665], [4.57, 1.133, 19.895], [5.956, 9.869, 21.68], [7.432, 6.368, 23.06], [3.472, 1.123, 23.444], [6.284, 8.118, 23.492], [5.839, 8.107, 18.049], [10.095, 1.12, 21.959], [2.051, 1.23, 19.643], [3.43, 2.874, 21.484], [8.682, 6.373, 21.474], [8.442, 6.309, 19.319], [4.944, 2.7, 17.75], [3.472, 8.122, 23.441], [4.844, 8.119, 21.97], [9.788, 1.106, 19.828], [11.192, 8.195, 18.218], [6.285, 4.619, 23.492], [8.724, 8.121, 23.429], [2.065, 2.835, 17.697], [3.327, 9.972, 19.48], [11.165, 1.156, 18.151], [1.03, 8.118, 23.489], [5.956, 2.869, 21.68], [6.981, 4.314, 16.207], [7.432, 9.868, 23.061], [10.095, 8.119, 21.959], [1.156, 8.517, 16.176], [7.224, 9.663, 17.526], [9.806, 8.031, 19.752], [5.956, 6.368, 21.678], [4.843, 4.619, 21.971], [3.43, 9.875, 21.485], [4.586, 4.556, 19.741], [10.281, 9.883, 14.366], [2.789, 3.309, 15.819], [7.294, 8.151, 19.518], [9.919, 2.884, 17.871], [3.26, 9.727, 14.13], [4.638, 6.444, 18.045], [8.095, 6.232, 15.998], [7.88, 3.105, 14.795], [2.522, 6.422, 15.624], [3.744, 8.044, 16.169], [2.998, 9.893, 16.237], [0.398, 8.21, 11.801], [7.564, 9.58, 15.365], [6.867, 9.086, 13.479], [9.7, 6.248, 17.674], [4.966, 8.415, 14.533], [0.879, 6.999, 14.353], [10.658, 4.439, 13.538], [7.288, 4.378, 19.121], [9.026, 4.877, 14.694], [7.075, 6.408, 17.782], [1.839, 6.449, 17.728]]}, "run_times": ["melt and quench of 2 cells with the learned potential PET-MAD, 64 runs (166 atoms): 2,042 to 5,586 s each on 4 vCPUs (AMD EPYC, Intel Xeon).", "r²SCAN relaxation, 128 runs (166 atoms): 121 to 901 s each on 16 vCPUs (AMD EPYC, Intel Xeon).", "HSE06 single point, 4 runs (166 atoms): 577 to 1,641 s each on 16 vCPUs (AMD EPYC, Intel Xeon)."]}